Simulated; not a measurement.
{"formula": "C10H16Ag2I4N4", "space_group": "P-1", "property": "Seebeck coefficient against doping and temperature", "of": {"carriers": "electrons"}, "method": {"name": "Boltzmann equation at a constant relaxation time, on r²SCAN's bands with spin–orbit coupling and without rVV10", "program": "The DFT code and BoltzTraP2 26.3.1", "known_error": "In our only tests with gaps over 1 eV in r²SCAN, on three oxides and TiCoSb, whose gaps reach 2.2 eV, it fell short of all 14 measured coefficients, typically by a third. Our checks add no k-points between the lines that a note describes, so a value can occasionally be off by several times what they show, above all where many bands cross near an edge, as in a supercell."}, "notes": ["Each mass is that of one parabolic band with as many electrons and the same conductivity or Seebeck coefficient.", "The values without an axis are for grains of all orientations side by side. In so low a symmetry the axes are the conductivity's principal ones, which are found anew at each doping and temperature.", "While one sign of carrier conducts, the coefficient depends on how the relaxation time changes with energy, and not on its length. The second set of values has scattering in proportion to the density of states, which in doped crystals missed measurements by more, nearly always falling short, and sometimes had the wrong sign.", "The highest power factor is sought among the dopings of 10¹⁷ to 10²¹ per cm³ that give the coefficient the carriers' own sign, and leave the Fermi level within 0.5 eV of the gap.", "Doping only moves the Fermi level in the static crystal's bands, which is crude at 10²¹ per cm³. Phonon drag and polarons are left out, and whether the crystal can be so doped or so heated isn't calculated.", "The remaining notes are on the crystal's structure and ground state.", "r²SCAN+rVV10 puts Cu's and Ag's filled d levels too high, so such a compound's gap is typically 0.6 to 1.1 eV too narrow, and can close.", "With spin–orbit coupling a gap in r²SCAN+rVV10 is usually too narrow, so it needn't be nearer the real one than the gap without."], "values": {"net_doping_per_cm3": [1e+18, 1e+19, 1e+20, 1e+21], "seebeck_coefficient_microvolt_per_K": {"300 K": [-598, -400, -212, -60], "600 K": [-678, -479, -283, -92], "900 K": [-711, -513, -314, -116]}, "seebeck_coefficient_with_scattering_by_density_of_states_microvolt_per_K": {"300 K": [-530, -333, -146, -50], "600 K": [-632, -434, -240, -77], "900 K": [-682, -484, -287, -102]}, "seebeck_coefficient_by_axis_microvolt_per_K": {"best conducting": {"300 K": [-612, -415, -228, -74], "600 K": [-692, -494, -297, -100], "900 K": [-720, -522, -323, -120]}, "second": {"300 K": [-566, -368, -174, -12], "600 K": [-636, -438, -240, -57], "900 K": [-680, -482, -285, -98]}, "third": {"300 K": [-583, -386, -192, 23], "600 K": [-640, -442, -242, -39], "900 K": [-680, -482, -283, -100]}}, "conductivity_over_relaxation_time_1e18_per_ohm_m_s": {"300 K": [0.011, 0.11, 1.1, 6.6], "600 K": [0.0076, 0.076, 0.73, 5.4], "900 K": [0.0058, 0.058, 0.56, 4.4]}, "conductivity_over_relaxation_time_by_axis_1e18_per_ohm_m_s": {"best conducting": {"300 K": [0.022, 0.22, 2.1, 16], "600 K": [0.017, 0.17, 1.6, 13], "900 K": [0.013, 0.13, 1.3, 11]}, "second": {"300 K": [0.0083, 0.082, 0.71, 2.4], "600 K": [0.004, 0.04, 0.37, 1.9], "900 K": [0.0026, 0.025, 0.24, 1.6]}, "third": {"300 K": [0.004, 0.04, 0.36, 1.2], "600 K": [0.0022, 0.022, 0.2, 0.96], "900 K": [0.0014, 0.014, 0.13, 0.81]}}, "fermi_level_above_the_conduction_band_bottom_eV": {"300 K": [-0.12, -0.06, 0.01, 0.11], "600 K": [-0.3, -0.18, -0.06, 0.1], "900 K": [-0.5, -0.32, -0.14, 0.07]}, "conductivity_mass_in_electron_masses": {"300 K": [2.5, 2.5, 2.7, 4.2], "600 K": [3.7, 3.7, 3.8, 5.2], "900 K": [4.9, 4.9, 5.0, 6.4]}, "seebeck_mass_in_electron_masses": {"300 K": [2.2, 2.2, 2.3, 2.0], "600 K": [2.1, 2.1, 2.1, 1.6], "900 K": [1.8, 1.8, 1.8, 1.4]}, "highest_power_factor_over_relaxation_time_1e10_W_per_m_K2_s": {"300 K": 5.1, "600 K": 7.4, "900 K": 7.9}, "doping_at_that_power_factor_per_cm3": {"300 K": 2e+20, "600 K": 3e+20, "900 K": 4e+20}, "seebeck_coefficient_at_that_power_factor_microvolt_per_K": {"300 K": -162, "600 K": -186, "900 K": -192}, "gap_of_these_bands_eV": 2.8}, "structure": {"cell": {"a": 7.045, "b": 7.392, "c": 9.676, "alpha": 87.63, "beta": 86.63, "gamma": 70.91}, "sites": [["Ag", "2i", 0.2048, 0.0095, 0.4969], ["C", "2i", 0.1707, 0.5677, 0.3369], ["C", "2i", 0.2106, 0.5375, 0.0791], ["C", "2i", 0.3142, 0.3983, 0.9898], ["C", "2i", 0.3957, 0.2936, 0.2028], ["C", "2i", 0.4386, 0.9356, 0.9837], ["N", "2i", 0.2643, 0.4699, 0.2104], ["N", "2i", 0.4292, 0.2472, 0.0691], ["H", "2i", 0.0431, 0.5206, 0.3697], ["H", "2i", 0.105, 0.6781, 0.0606], ["H", "2i", 0.1188, 0.721, 0.3141], ["H", "2i", 0.2796, 0.5342, 0.4168], ["H", "2i", 0.3189, 0.3937, 0.8783], ["H", "2i", 0.3316, 0.0021, 0.9046], ["H", "2i", 0.3574, 0.9076, 0.0774], ["H", "2i", 0.4632, 0.203, 0.2892], ["I", "2i", 0.0465, 0.8424, 0.7307], ["I", "2i", 0.4166, 0.2292, 0.6251]], "relaxed_in": "r²SCAN+rVV10", "starting_structure": "a measured one from the Crystallography Open Database"}, "ground_state": {"method": "r²SCAN+rVV10", "program": "dft", "energy_above_hull_meV_per_atom": 193, "magnetic_order": "none"}, "notes_on_the_results": {"notes": ["The bands have a gap of 2.80 eV, against a gap of 2.97 eV without spin–orbit coupling.", "Within 0.3 eV of their bottom, the conduction bands have minima at the zone-boundary point k = (0.5, 0.5, 0.5) (one valley). Here k is in the reciprocal axes of the conventional cell. Valleys with a barrier of under 15 meV between them count as one. Where two bands cross, the interpolation can make the crossing look like a valley.", "The sums count the calculated bands' states within 1.2 eV of the band edges, with BoltzTraP2's limit on the Fermi function's argument (fd._FD_XMAX) set to 60. For the second set, our script finds the mean squared velocity at each energy in bins of 0.005 meV, on up to eight randomly shifted k-meshes.", "BoltzTraP2 interpolated the bands from 525 k-points that symmetry leaves distinct, and misses further points near the edges by about 1 meV. The crystal's lattice planes lie up to 9.7 Å apart, so each k-point near a band edge was put on a line of 12 across the zone, at right angles to those planes. As a check, the sums were repeated with lines of half as many, and with a Fourier series that is smoother from one line to the next, each time with other random shifts. That changes the given tables of Seebeck coefficients and conductivities by 1% or less, with a coefficient's size taken as at least 86 μV/K and at most 500."]}, "run_times": {"this_property": ["r²SCAN single point, 2 runs (36 atoms): 9 s (24 k-points) and 21 s (90 k-points) on 16 vCPUs (AMD EPYC).", "r²SCAN single point with band energies, 3 runs (36 atoms, 24 k-points): from 16 s (bands at 15 k-points) to 24 s (bands at 110 k-points) on 16 vCPUs (AMD EPYC), summing to 61 s.", "r²SCAN+SOC single point with band energies, 2 runs (36 atoms, 24 k-points): 76 s (bands at 173 k-points) and 1.7 min (bands at 46 k-points) on 16 vCPUs.", "r²SCAN+SOC single point with band energies, 2 runs (36 atoms, 24 k-points, bands at 176 k-points): 5.1 to 11 min each on 16 vCPUs (Intel Xeon).", "BoltzTraP2, band interpolation and Boltzmann transport, 3 runs (36 atoms, 13 bands): from 12 s (264 irreducible k-points) to 14 s (525 irreducible k-points) on 4 vCPUs (Intel Xeon), summing to 39 s.", "BoltzTraP2, band interpolation and search for valleys (36 atoms, 13 bands, 179 irreducible k-points): 3 s on 4 vCPUs (AMD EPYC).", "Together these used 5.6 vCPU-hours."]}}